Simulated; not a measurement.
{"formula": "Ce2CoIn8", "space_group": "P4/mmm", "property": "electric field gradients and quadrupole couplings", "method": {"name": "r²SCAN", "program": "dft", "known_error": "In our tests on 74 crystals, none a known magnet or with a U, 83 quadrupole couplings lay typically 10% from the measured ones, but small ones can be far off, and in four salts with nearly degenerate d orbitals Fe's Mössbauer splittings were mostly 1.6 to 3 times too large."}, "notes": ["The gradients are for atoms at rest. Vzz is the tensor's principal value of largest size. A coupling is the size of eQVzz/h, for the isotope's tabulated quadrupole moment Q (Stone, IAEA, INDC(NDS)-0833, 2021). A site's number counts its element's sites in the structure's order.", "Spin–orbit coupling is left out, which can move the gradients at and beside Ce and In. In our tests it moved some heavy elements' by next to nothing, and Bi's in Bi₂Se₃ by over half.", "The gradients are those of the magnetic state, whose order, uneven filling of the orbitals or slight distortion can give a site a gradient or an asymmetry that the structure's symmetry forbids. Where it makes a site's atoms differ, the largest is given. An NQR line leaves out the hyperfine field of that order, which would split it.", "The remaining notes are on the crystal's structure and ground state.", "r²SCAN leaves the 4f electron of trivalent Ce at the Fermi level, which can make an insulator a metal. A partly filled 4f shell has several states in r²SCAN, and a calculation can end in one that is up to 0.1 eV per atom above the lowest.", "r²SCAN can give a metal moments that are too large, or that the real one lacks, and can choose the wrong order."], "caution": "Some of these results are doubtful; see the notes after them.", "structure": {"cell": {"a": 4.657, "c": 12.237}, "sites": [["Ce", "2g", 0, 0, 0.3044], ["Co", "1a", 0, 0, 0], ["In", "2e", 0, 0.5, 0.5], ["In", "2h", 0.5, 0.5, 0.3064], ["In", "4i", 0, 0.5, 0.1174]], "relaxed_in": "r²SCAN", "starting_structure": "a measured one from the Crystallography Open Database"}, "values": {"sites": {"Ce": {"Vzz_1e21_V_per_m2": null}, "Co": {"Vzz_1e21_V_per_m2": -0.33, "asymmetry": 0.0, "isotope": "59Co", "quadrupole_coupling_size_MHz": 3.39, "highest_NQR_line_MHz": 0.727}, "In1": {"Vzz_1e21_V_per_m2": 12.1, "asymmetry": 0.06, "Vzz_axis": "at right angles to c", "isotope": "115In", "quadrupole_coupling_size_MHz": 227, "highest_NQR_line_MHz": 37.8}, "In2": {"Vzz_1e21_V_per_m2": 10.8, "asymmetry": 0.0, "Vzz_axis": "along c", "isotope": "115In", "quadrupole_coupling_size_MHz": 201, "highest_NQR_line_MHz": 33.4}, "In3": {"Vzz_1e21_V_per_m2": 19.8, "asymmetry": 0.34, "Vzz_axis": "at right angles to c", "isotope": "115In", "quadrupole_coupling_size_MHz": 369, "highest_NQR_line_MHz": 61.0}}}, "ground_state": {"method": "r²SCAN", "program": "dft", "energy_above_hull_meV_per_atom": 0, "magnetic_order": "antiferromagnetic"}, "notes_on_the_results": {"notes": ["In 10²¹ V/m², Vzz comes out as +0.26 (asymmetry 0.00) at Ce. That isn't given as a value, since the f shell may be partly filled, and this calculation can't be relied on for which of its orbitals are filled.", "By Löwdin's projections, In1's p orbital along the axis of Vzz holds 0.54 electrons, and the two across it 0.69 each on average; In2's p orbital along the axis of Vzz holds 0.57 electrons, and the two across it 0.69 each on average; In3's p orbital along the axis of Vzz holds 0.51 electrons, and the two across it 0.75 each on average. These counts move charge from anions to cations, so they compare only between sites with like neighbours, and to about 0.03 electron. In our tests such counts followed large changes of a gradient, but not always those of about 10%.", "At Co, a coarser mesh of k-points may change the gradient by up to a quarter, or by 0.04 × 10²¹ V/m² where it is small."]}, "run_times": {"this_property": ["r²SCAN single point with electric field gradients, 2 runs (22 atoms, spin-polarised): 71 s (192 k-points) and 2.3 min (384 k-points) on 16 vCPUs (AMD EPYC).", "r²SCAN single point (22 atoms, 192 k-points, spin-polarised): 1.7 min on 16 vCPUs (AMD EPYC).", "Together these used 82 vCPU-minutes."]}}